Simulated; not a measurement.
{"formula": "Rb4La3BiS8", "space_group": "R-3m", "property": "relaxed structure and formation energy", "method": {"name": "r²SCAN+rVV10", "program": "dft"}, "notes": ["A learned potential took the relaxation's first steps, and DFT finished it. No distortion of lower symmetry was looked for, except any that an order of spins or orbitals brings, so the crystal may be unstable against one.", "The values with spin–orbit coupling rest on a further run, with no atom moved. All the others leave it out. In our tests on four compounds of Pb, formation energies lay 0.12 eV per atom below measured enthalpies on average without the coupling, and 0.03 below with it.", "The hull is built from a list of measured and predicted phases of these elements, in the same method. Most of those were relaxed by a learned potential and then loosely by DFT, which in a few left the potential's cell as it was.", "Without spin–orbit coupling, which lowers free atoms of Tl, Pb, Bi and Po, the cohesive energy is too high.", "A label such as Rb1 counts that element's sites, in the structure's order.", "The formation energy is relative to bcc Rb, double hcp La, rhombohedral Bi and orthorhombic S₈.", "Our list of phases has no other structure of this formula, so none was compared.", "Without spin–orbit coupling, the gap in r²SCAN+rVV10 of a compound of Pb, Bi or Po can be far wider than the real one, as it is in PbTe and Bi₂Te₃.", "With spin–orbit coupling a gap in r²SCAN+rVV10 is usually too narrow, so it needn't be nearer the real one than the gap without."], "caution": "Some of these results are doubtful; see the notes after them.", "structure": {"cell": {"a": 8.513, "c": 22.819}, "sites": [["Rb", "3a", 0, 0, 0], ["Rb", "9e", 0.5, 0, 0], ["La", "9d", 0.5, 0, 0.5], ["Bi", "3b", 0, 0, 0.5], ["S", "6c", 0, 0, 0.2339], ["S", "18h", 0.1647, 0.8353, 0.5672]], "relaxed_in": "r²SCAN+rVV10", "before_relaxation": {"source": "a calculated one from the Alexandria database", "space_group": "R-3m", "cell": {"a": 8.577, "c": 23.097}, "sites": [["Rb", "3a", 0, 0, 0], ["Rb", "9e", 0.5, 0, 0], ["La", "9d", 0.5, 0, 0.5], ["Bi", "3b", 0, 0, 0.5], ["S", "6c", 0, 0, 0.2325], ["S", "18h", 0.1648, 0.8352, 0.5662]]}}, "values": {"formation_energy_eV_per_atom": -1.876, "energy_above_hull_meV_per_atom": 0, "cohesive_energy_eV_per_atom": 4.57, "band_gap_eV": 2.87, "density_g_per_cm3": 4.26, "volume_Å3_per_atom": 29.84, "magnetic_order": "none", "formation_energy_with_spin_orbit_eV_per_atom": -1.854, "band_gap_with_spin_orbit_eV": 2.49, "dimensions_of_bonding": 3, "is_polar": false, "nearest_neighbours_Å": {"Bi–S": 2.87, "La–S": 2.9, "Rb–S": 3.34}, "neighbours": {"Rb1": "6 S at 3.37 Å [RbS₆ octahedron, angles 80 to 100°]", "Rb2": "6 S at 3.34 Å [RbS₆ octahedron, angles 78 to 102°]", "La": "6 S (2 at 2.90 and 4 at 2.91 Å) [LaS₆ octahedron, angles 84 to 96°]", "Bi": "6 S at 2.87 Å [BiS₆ octahedron, angles 86 to 94°]", "S1": "3 La at 2.90 Å and 3 Rb at 3.34 Å", "S2": "1 Bi at 2.87 Å, 2 La at 2.91 Å and 3 Rb (2 at 3.34 and 1 at 3.37 Å)"}, "lowest_mixture_of_other_formulas": [{"formula": "RbLaS2", "space_group": "R-3m", "share_of_atoms": 0.75, "formation_energy_eV_per_atom": -2.191, "structure_is_from": "the Materials Project"}, {"formula": "RbBiS2", "space_group": "R-3m", "share_of_atoms": 0.25, "formation_energy_eV_per_atom": -0.934, "structure_is_from": "the Materials Project"}], "energy_above_that_mixture_meV_per_atom": 0}, "notes_on_the_results": {"notes": ["Through its 6 S, La shares edges with 4 La and 2 Bi. Through its 6 S, Bi shares edges with 6 La. That count leaves out Rb.", "No moments survive from a start with parallel spins.", "Whether the band gap is direct is left open, since the calculated cell is nearly 4 copies of a smaller one, whose bands it folds together."], "on_the_method": {"known_error": "On compounds with a large volume per atom in our tests, it missed measured formation enthalpies by 0.06 eV per atom and volumes by 1.7% on average. Its competing phases and elements may have used any of our builds. Put on one zero, their energies agreed within 0.13 meV per atom in nine of ten, but about one magnetic run in fifty ended in another state."}}, "run_times": {"relaxation_and_ground_state": ["The learned potential PET-MAD, first guess at the structure, which DFT may not use (16 atoms): 12 s on 4 vCPUs (AMD EPYC).", "r²SCAN+rVV10 single point, 2 runs (16 atoms): 9 s (16 k-points) and 18 s (25 k-points, spin-polarised) on 4 vCPUs (Intel Xeon).", "r²SCAN+rVV10 single point (16 atoms, 108 k-points): 11 s on 16 vCPUs (Intel Xeon).", "r²SCAN+rVV10 relaxation (16 atoms, 25 k-points, 5 steps): 12 s on 16 vCPUs (Intel Xeon).", "r²SCAN+rVV10 single point with band energies, 2 runs (16 atoms, 25 k-points): 6 s (bands at 24 k-points) and 13 s (bands at 36 k-points) on 16 vCPUs.", "r²SCAN+rVV10+SOC single point with band energies, 2 runs (16 atoms, 16 k-points): 13 s (bands at 10 k-points) and 31 s (with a search for the band edges over many further k-points) on 16 vCPUs.", "Together these used 26 vCPU-minutes."]}}